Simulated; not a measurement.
{"formula": "AgCoF4", "space_group": "Cmmm", "property": "magnetic ground state among collinear orders", "method": {"name": "r²SCAN+U (U = 2.3 eV on Co)", "program": "dft", "known_error": "On oxides and halides with a U in our tests, it told rightly whether a magnet has a net moment or is an antiferromagnet in 158 of 184, missed measured ordered moments by 0.3 μB on average, and gave an order to 10 of 11 that really have none. Its competing phases and elements may have used one too. Put on one zero, their energies agreed within 0.13 meV per atom in nine of ten, but about one magnetic run in fifty ended in another state."}, "notes": ["The moments are spins alone, and a site's is that within a sphere whose radius is about 0.4 of its atom's shortest bond.", "A label such as F2 counts that element's sites, in the structure's order.", "In our tests on five chlorides and bromides, the gap in r²SCAN with a U was up to 1.5 eV too narrow. We have tested no fluoride, whose gap may be several eV too narrow."], "caution": "Some of these results are doubtful; see the notes after them.", "values": {"magnetic_order": "antiferromagnetic", "kind_of_order_is_decided_in_this_method": true, "net_moment_μB_per_formula_unit": 0.0, "site_moments_μB": {"Ag": [0.07, -0.07], "Co": [3.03, -3.03], "F2": [0.16, -0.16], "F1": [0.13, -0.13]}, "list_of_orders": [{"order": "the ground state's order (spins opposed in none of the Co–Co pairs at 3.09 Å and all at 5.18 Å)", "energy_meV_per_magnetic_atom": -7.1}, {"order": "spins opposed in none of the Co–Co pairs at 3.09 Å and half at 5.18 Å", "energy_meV_per_magnetic_atom": -5.7}, {"order": "spins opposed in half of the Co–Co pairs at 3.09 Å and all at 5.18 Å", "energy_meV_per_magnetic_atom": -0.6}, {"order": "parallel spins", "energy_meV_per_magnetic_atom": 0}, {"order": "spins opposed in all of the Co–Co pairs at 3.09 Å and none at 5.18 Å", "energy_meV_per_magnetic_atom": 5.4}]}, "structure": {"cell": {"a": 7.321, "b": 7.324, "c": 3.09}, "sites": [["Ag", "2a", 0, 0, 0], ["Co", "2c", 0.5, 0, 0.5], ["F", "4g", 0.3263, 0, 0], ["F", "4j", 0, 0.2502, 0.5]], "relaxed_in": "r²SCAN+U (U = 2.3 eV on Co)", "starting_structure": "a calculated one from the Open Quantum Materials Database"}, "ground_state": {"method": "r²SCAN+U", "program": "dft", "energy_above_hull_meV_per_atom": 27}, "notes_on_the_results": {"notes": ["By their coarse meshes of k-points, the list's energies can be several meV off.", "In a separate calculation of its elastic constants at 0 K, a strain lowered the structure's energy, so it came out mechanically unstable. These values are for it undistorted.", "The crystal's relaxation began in space group C2/m with 6 atoms in the primitive cell, and ended within 0.03 Å of the higher symmetry of space group Cmmm.", "The crystal lies 27 meV per atom above another structure of this formula, one built by analogy with a form of AgPdF₄, in space group P2_1/c.", "Spins are parallel out to 3.09 Å, and opposed in all of the Co–Co pairs at 5.18 Å and in all at 6.03 Å. The spins form alternating (010) layers, 3.7 Å apart.", "This is the lowest state found from 13 collinear starts. The list's distances and energies, per Co, are from rougher runs with fewer k-points, on the structure relaxed from parallel spins. With the two compared states relaxed and with the full k-points, this state lies 7.1 meV per Co below parallel spins. The list leaves out further states, from +2.3 up.", "The electrons with a U may settle in several states, and this is the lowest that a search found in this cell."]}}